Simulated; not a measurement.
{"formula": "Ti5Sb3", "space_group": "P6_3/mcm", "property": "orbital make-up of the electronic states", "method": {"name": "r²SCAN, with Löwdin's projections of the states", "program": "our DFT code", "known_error": "In our tests on 61 crystals, our DFT code and VASP agreed within 0.05 eV on a centre and 1 point on a share nine times in ten, but another choice of orbitals often changes a share by 10 to 60% of itself, and typically moves a centre by 0.1 eV, or by 0.3 for an early metal's d and 0.7 for a metal's p."}, "notes": ["Our DFT code projects the states on free atoms' orbitals, made orthogonal by Löwdin's method, and our own script averages over energy, so counts and shares are approximate.", "A shell's centre is the mean energy of the middle 80% of its filled states, over all its element's atoms, and its marks are the means around their 10% and 90% points. Its count includes its share of the bonds, so a formally empty shell has one too.", "Energies are from the Fermi level, and states are counted down to −17 eV. A shell may have gaps between its marks, so its centre is a mean and needn't be a level. Weight in a distant band can pull a mark far out, and the centre too.", "Densities of states are of both spins, and are converged to about 5%, except beside narrow peaks and in dips. Those at the Fermi level are averaged over about 0.1 eV, so beside a steep edge they take in its tail.", "The rest of the states lies in shells that aren't named, such as most elements' outer s, or in no orbital, as between the atoms. Most metals' empty p shells aren't projected on, so their neighbours' counts and shares take in part of that weight.", "These states are calculated without spin–orbit coupling, which would split Sb 5p.", "The remaining notes are on the crystal's structure and ground state.", "r²SCAN can give a metal moments that are too large, or that the real one lacks, and can choose the wrong order."], "structure": {"cell": {"a": 8.042, "c": 5.425}, "sites": [["Ti", "4d", "1/3", "2/3", 0], ["Ti", "6g", 0.2572, 0, 0.25], ["Sb", "6g", 0.6164, 0, 0.25]], "relaxed_in": "r²SCAN", "starting_structure": "a guess, made by putting other elements into another crystal's structure, and relaxing or resizing it with learned potentials"}, "values": {"filled_shells": {"Ti 3d": {"electrons_per_atom": 3.1, "centre_eV": -1.62, "lower_mark_eV": -4.9, "upper_mark_eV": -0.3}, "Sb 5s": {"electrons_per_atom": 1.5, "centre_eV": -10.63, "lower_mark_eV": -11.8, "upper_mark_eV": -7.8}, "Sb 5p": {"electrons_per_atom": 3.7, "centre_eV": -4.05, "lower_mark_eV": -6.0, "upper_mark_eV": -2.3}}, "states_at_the_fermi_level_per_eV_per_atom": 0.69, "mean_states_per_eV_per_atom_in_ranges_from_the_fermi_level": {"−1.5 to 0 eV": 0.87, "−0.3 to 0 eV": 0.78, "0 to 0.3 eV": 0.64, "0 to 1.5 eV": 1.15}, "shares_at_the_fermi_level_percent": {"Ti 3d": 90, "Sb 5p": 4, "the rest": 6}, "states_at_the_fermi_level_per_eV_per_atom_of_its_element": {"Ti 3d": 0.98, "Sb 5s": 0.005, "Sb 5p": 0.064}}, "ground_state": {"method": "r²SCAN", "program": "our DFT code", "energy_above_hull_meV_per_atom": 18, "magnetic_order": "ferromagnetic"}, "notes_on_the_results": {"notes": ["Within 1.5 eV of the Fermi level the density of states, per eV and atom and averaged over about 0.1 eV, is highest (1.78) at +1.35 eV. Within 1.5 eV of the Fermi level it is lowest (0.57) at the lower end of that range.", "The remaining notes are on the crystal's structure and ground state.", "The crystal lies 18 meV per atom above another structure of this formula, a measured one (COD 1527140) in space group Pnma."]}, "run_times": {"this_property": ["Our DFT code, r²SCAN single point with density of states (16 atoms, 175 k-points, 1,200-point k-mesh for the density of states, spin-polarised): 65 s on 16 vCPUs (Intel Xeon)."]}}